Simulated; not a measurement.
{"formula": "MnIBr2", "space_group": "Cm", "property": "orbital make-up of the electronic states", "method": {"name": "r²SCAN+U+rVV10 (U = 1.7 eV on Mn), with Löwdin's projections of the states", "program": "our DFT code", "known_error": "In our tests on eleven compounds of Cr to Ni, VASP's U, which acts on other orbitals than our DFT code's, gave the d states 1 to 9 points more of the valence edge, in one made the lowest empty state another band's, and moved the d states' centre up by up to 0.4 eV and the anion's p down by up to 0.6 in the five where those were compared, while another choice of orbitals often changes a share by 10 to 60% of itself."}, "notes": ["Our DFT code projects the states on free atoms' orbitals, made orthogonal by Löwdin's method, and our own script averages over energy, so counts and shares are approximate.", "A shell's centre is the mean energy of the middle 80% of its filled states, over all its element's atoms, and its marks are the means around their 10% and 90% points. Its count includes its share of the bonds, so a formally empty shell has one too.", "Energies are from the Fermi level, and states are counted down to −12 eV, or −17 for I 5p and Br 4p. A shell may have gaps between its marks, so its centre is a mean and needn't be a level. Weight in a distant band can pull a mark far out, and the centre too.", "The U lowers the filled states of the shell that it acts on and raises the empty ones, so these figures depend on its size.", "Densities of states are of both spins, and are converged to about 5%, except beside narrow peaks and in dips. Those at the Fermi level are averaged over about 0.1 eV, so beside a steep edge they take in its tail.", "The rest of the states lies in shells that aren't named, such as most elements' outer s, or in no orbital, as between the atoms. Most metals' empty p shells aren't projected on, so their neighbours' counts and shares take in part of that weight.", "These states are calculated without spin–orbit coupling, which would split Br 4p and I 5p.", "The remaining notes are on the crystal's structure and ground state.", "r²SCAN+U+rVV10 can choose the wrong magnetic order, or give one to a crystal that really has none."], "caution": "The crystal's structure or ground state is in some doubt; see the notes after the results.", "values": {"filled_shells": {"Mn 3d": {"electrons_per_atom": 5.2, "centre_eV": -3.92, "lower_mark_eV": -4.6, "upper_mark_eV": -1.7}, "I 5p": {"electrons_per_atom": 5.2, "centre_eV": -2.0, "lower_mark_eV": -4.1, "upper_mark_eV": -0.4}, "Br 4p": {"electrons_per_atom": 5.5, "centre_eV": -2.18, "lower_mark_eV": -4.1, "upper_mark_eV": -0.6}}, "states_at_the_fermi_level_per_eV_per_atom": 0.55, "mean_states_per_eV_per_atom_in_ranges_from_the_fermi_level": {"−1.5 to 0 eV": 1.01, "−0.3 to 0 eV": 0.71, "0 to 0.3 eV": 0.5, "0 to 1.5 eV": 0.17}, "shares_at_the_fermi_level_percent": {"Br 4p": 46, "I 5p": 36, "Mn 3d": 17, "the rest": 1}, "states_at_the_fermi_level_per_eV_per_atom_of_its_element": {"Mn 3d": 0.37, "I 5p": 0.79, "Br 4p": 0.51}}, "structure": {"cell": {"a": 6.594, "b": 11.429, "c": 6.408, "beta": 94.43}, "sites": [["Mn", "4b", 0, 0.1613, 0], ["I", "4b", 0.149, 0.3314, 0.7284], ["Br", "2a", 0.1368, 0, 0.7589], ["Br", "2a", 0.8551, 0, 0.2251], ["Br", "4b", 0.3332, 0.1749, 0.2213]], "relaxed_in": "r²SCAN+U+rVV10 (U = 1.7 eV on Mn)", "starting_structure": "a calculated one from the Alexandria database"}, "ground_state": {"method": "r²SCAN+U+rVV10", "program": "our DFT code", "energy_above_hull_meV_per_atom": 184, "magnetic_order": "ferromagnetic"}, "notes_on_the_results": {"notes": ["Within 1.5 eV of the Fermi level the density of states, per eV and atom and averaged over about 0.1 eV, is highest (1.29) at −1.20 eV. Within 1.5 eV of the Fermi level it is lowest (0.000) at the upper end of that range.", "The remaining notes are on the crystal's structure and ground state.", "The electrons with a U may settle in several states, and this is the lowest that a search found in this cell.", "The crystal comes out as a metal with its U, which suits insulators: a U favours moments, and an order of charges or orbitals that would open a gap can be missed."]}, "run_times": {"this_property": ["Our DFT code, r²SCAN+U+rVV10 single point with density of states (8 atoms, 6×6×6 k-mesh, 1,584-point k-mesh for the density of states, spin-polarised): 3.7 min on 16 vCPUs (Intel Xeon)."]}}